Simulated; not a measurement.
{"formula": "FeTaTe3", "space_group": "P2_1/m", "property": "orbital make-up of the electronic states", "method": {"name": "r²SCAN+rVV10, with Löwdin's projections of the states", "program": "our DFT code", "known_error": "In our tests on 61 crystals, our DFT code and VASP agreed within 0.05 eV on a centre and 1 point on a share nine times in ten, but another choice of orbitals often changes a share by 10 to 60% of itself, and typically moves a centre by 0.1 eV, or by 0.3 for an early metal's d and 0.7 for a metal's p."}, "notes": ["Our DFT code projects the states on free atoms' orbitals, made orthogonal by Löwdin's method, and our own script averages over energy, so counts and shares are approximate.", "A shell's centre is the mean energy of the middle 80% of its filled states, over all its element's atoms, and its marks are the means around their 10% and 90% points. Its count includes its share of the bonds, so a formally empty shell has one too.", "Energies are from the valence-band top, and states are counted down to −12 eV, or −17 for Ta 5d, Te 5s and Te 5p. A shell may have gaps between its marks, so its centre is a mean and needn't be a level. Weight in a distant band can pull a mark far out, and the centre too.", "The shares of the highest filled and the lowest empty state are means over any states that are degenerate with them. Those within 0.3 eV can differ, since a flatter band nearby can outweigh that state.", "The rest of the states lies in shells that aren't named, such as most elements' outer s, or in no orbital, as between the atoms. Most metals' empty p shells aren't projected on, so their neighbours' counts and shares take in part of that weight.", "These states are calculated without spin–orbit coupling, which would split Ta 5d and Te 5p, and could mix or swap the make-up of the band edges.", "The remaining notes are on the crystal's structure and ground state.", "r²SCAN's large moments can open a gap in a chalcogenide or pnictide of Fe, Co or Ni that is really a metal, as FeSe is, though a real gap may also be over twice as wide.", "r²SCAN+rVV10 can choose the wrong magnetic order, or give one to a crystal that really has none."], "values": {"filled_shells": {"Fe 3d": {"electrons_per_atom": 6.7, "centre_eV": -3.02, "lower_mark_eV": -4.7, "upper_mark_eV": -1.0}, "Ta 5d": {"electrons_per_atom": 4.0, "centre_eV": -2.73, "lower_mark_eV": null, "upper_mark_eV": -0.8}, "Te 5s": {"electrons_per_atom": 1.8, "centre_eV": -11.48, "lower_mark_eV": -12.4, "upper_mark_eV": -7.3}, "Te 5p": {"electrons_per_atom": 4.3, "centre_eV": -3.11, "lower_mark_eV": -5.3, "upper_mark_eV": -1.0}}, "shares_within_0.3_eV_of_the_valence_band_top_percent": {"Te 5p": 48, "Ta 5d": 27, "Fe 3d": 21, "Te 5s": 1, "the rest": 3}, "shares_within_0.3_eV_of_the_conduction_band_bottom_percent": {"Ta 5d": 41, "Te 5p": 34, "Fe 3d": 19, "Te 5s": 1, "the rest": 4}, "shares_of_the_highest_filled_state_percent": {"Te 5p": 48, "Fe 3d": 29, "Ta 5d": 20, "the rest": 3}, "shares_of_the_lowest_empty_state_percent": {"Te 5p": 46, "Ta 5d": 35, "Fe 3d": 14, "Te 5s": 1, "the rest": 4}}, "structure": {"cell": {"a": 7.623, "b": 3.691, "c": 10.413, "beta": 114.04}, "sites": [["Fe", "2e", 0.0339, 0.25, 0.402], ["Ta", "2e", 0.9609, 0.25, 0.8009], ["Te", "2e", 0.2287, 0.25, 0.6782], ["Te", "2e", 0.3237, 0.25, 0.3385], ["Te", "2e", 0.7864, 0.25, 0.0006]], "relaxed_in": "r²SCAN+rVV10", "starting_structure": "a calculated one from the Materials Project"}, "ground_state": {"method": "r²SCAN+rVV10", "program": "our DFT code", "energy_above_hull_meV_per_atom": 0, "magnetic_order": "antiferromagnetic"}, "notes_on_the_results": {"notes": ["Part of Ta 5d lies far down, among the s bands, which pull its lower mark down to −7.2 eV, so that isn't given as a value."]}, "run_times": {"this_property": ["Our DFT code, r²SCAN+rVV10 single point with density of states (10 atoms, 96 k-points, 720-point k-mesh for the density of states, spin-polarised): 2.0 min on 16 vCPUs (AMD EPYC)."]}}